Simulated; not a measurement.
{"formula": "Rb2KRhF6", "space_group": "I4/m", "property": "refractive index and optical absorption", "method": {"name": "r²SCAN by independent particles, moved to HSE06's gap, without excitons, local fields, phonons or spin–orbit coupling", "program": "dft", "known_error": "In our tests on 54 crystals with direct gaps over 1.2 eV, it missed the refractive index measured below the gap by 3% on average, while Abbe numbers were about a quarter too high, and absorption near the edge was often only half the measured."}, "notes": ["If this gap lies between the filled and the empty d levels of Rh, excitations within that shell can absorb light far below it.", "The onsets share the error of HSE06's gap. In our tests on 13 compounds of Ru, Rh or Os without moments, to which it gave under 2.3 eV, HSE06's gap was always wider than the measured one, by 0.35 eV on average.", "Coordinates of k are in the reciprocal axes of the conventional cell.", "The remaining notes are on the crystal's structure and ground state.", "In our tests on compounds of Rh, Ir, Pd, Pt or Au with oxygen or a halogen, the gap in r²SCAN was typically 30 to 50% narrower than HSE06's, which may itself be too wide."], "caution": "Some of these results are doubtful; see the notes after them.", "structure": {"cell": {"a": 6.253, "c": 8.983}, "sites": [["Rb", "4d", 0, 0.5, 0.25], ["K", "2a", 0, 0, 0], ["Rh", "2b", 0, 0, 0.5], ["F", "4e", 0, 0, 0.2789], ["F", "8h", 0.2371, 0.3225, 0]], "relaxed_in": "r²SCAN", "starting_structure": "a calculated one from the Alexandria database"}, "values": {"refractive_index_at_long_wavelengths": 1.51, "electronic_permittivity": 2.27, "refractive_index_at_589_nm": 1.52, "birefringence_at_long_wavelengths": 0.002, "birefringence_at_589_nm": 0.002, "abbe_number": 69, "onset_of_direct_absorption_at_1_per_μm_eV": 4.9, "onset_above_band_gap_eV": 0.21, "onset_of_direct_absorption_at_10_per_μm_eV": 8.18, "direct_absorption_at_589_nm_per_μm": 0, "efficiency_of_an_ideal_solar_cell_0.5_μm_thick_by_direct_absorption_percent": 0.0}, "ground_state": {"method": "r²SCAN", "program": "dft", "energy_above_hull_meV_per_atom": 0, "magnetic_order": "none"}, "notes_on_the_results": {"notes": ["Every transition is moved up by 1.90 eV, which makes the least direct gap 4.69 eV, as in HSE06. That is also its band gap, to within 0.02 eV.", "The transition across r²SCAN's least direct gap, at the zone-boundary point k = (0, 0, 1), is forbidden or nearly so: its Kane energy 2|p|²/m is under 0.01 eV. No transition at that point up to 3.0 eV higher has a mean Kane energy of 1 eV.", "Some polarisation reaches 1 per μm at 4.85 eV, but from 4.96 to 7.91 eV none does, and only at 8.01 eV do they all. By axis, it is first reached at 4.85 eV across c and 8.01 eV along c. In between, the strongest absorption falls back to 0.00 per μm, at 5.16 eV.", "Up to 12 eV, the mean ε₂, smoothed by 0.1 eV, has peaks of 4.5 at 8.3 eV and 7.3 at 9.3 eV.", "Spin–orbit coupling, which is left out, narrows the band gap by 0.10 eV, and may move the onsets by as much.", "A weaker band lies below the main absorption, and the onset at 1 per μm may be either's."]}, "run_times": {"this_property": ["HSE06 single point with band energies (10 atoms, 4×4×4 k-mesh, bands at 3 k-points): 21 s on 16 vCPUs (Intel Xeon).", "r²SCAN single point with independent-particle optics (10 atoms, 5×5×5 k-mesh, 84 bands, k·p interpolation between the k-points): 24 s on 4 vCPUs (Intel Xeon).", "r²SCAN single point with independent-particle optics (10 atoms, 5×5×5 k-mesh, 1 k-point for the optics, 23 empty bands): 9 s on 4 vCPUs (Intel Xeon).", "Together these used 7.8 vCPU-minutes."]}}